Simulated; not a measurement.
{"formula": "Y3BiO6", "space_group": "Cmc2_1", "property": "Seebeck coefficient against doping and temperature", "of": {"carriers": "electrons"}, "method": {"name": "Boltzmann equation at a constant relaxation time, on r²SCAN's bands with spin–orbit coupling", "program": "The DFT code and BoltzTraP2 26.3.1", "known_error": "In our only tests with gaps over 1 eV in r²SCAN, on three oxides and TiCoSb, whose gaps reach 2.2 eV, it fell short of all 14 measured coefficients, typically by a third."}, "notes": ["BoltzTraP2 interpolated the bands from 81 k-points that symmetry leaves distinct, and misses further points near the edges by about 1 meV.", "Each mass is that of one parabolic band with as many electrons and the same conductivity or Seebeck coefficient.", "The values without an axis are for grains of all orientations side by side.", "While one sign of carrier conducts, the coefficient depends on how the relaxation time changes with energy, and not on its length. The second set of values has scattering in proportion to the density of states, which in doped crystals missed measurements by more, nearly always falling short, and sometimes had the wrong sign.", "The highest power factor is sought among the dopings of 10¹⁷ to 10²¹ per cm³ that give the coefficient the carriers' own sign, and leave the Fermi level within 0.5 eV of the gap.", "Doping only moves the Fermi level in the static crystal's bands, which is crude at 10²¹ per cm³. Phonon drag and polarons are left out, and whether the crystal can be so doped or so heated isn't calculated.", "The remaining notes are on the crystal's structure and ground state.", "With spin–orbit coupling a gap in r²SCAN is usually too narrow, so it needn't be nearer the real one than the gap without."], "caution": "Some of these results are doubtful; see the notes after them.", "values": {"net_doping_per_cm3": [1e+18, 1e+19, 1e+20, 1e+21], "seebeck_coefficient_microvolt_per_K": {"300 K": [-508, -313, -137, -38], "600 K": [-603, -406, -216, -73], "900 K": [-658, -460, -266, -98]}, "seebeck_coefficient_with_scattering_by_density_of_states_microvolt_per_K": {"300 K": [-451, -258, -94, 2], "600 K": [-542, -345, -158, -13], "900 K": [-593, -395, -202, -36]}, "seebeck_coefficient_by_axis_microvolt_per_K": {"a": {"300 K": [-509, -314, -138, -31], "600 K": [-601, -404, -212, -61], "900 K": [-651, -453, -258, -85]}, "b": {"300 K": [-506, -310, -136, -39], "600 K": [-602, -404, -215, -77], "900 K": [-659, -461, -268, -104]}, "c": {"300 K": [-509, -314, -137, -50], "600 K": [-609, -412, -223, -87], "900 K": [-669, -471, -278, -110]}}, "conductivity_over_relaxation_time_1e18_per_ohm_m_s": {"300 K": [0.024, 0.24, 2.3, 18], "600 K": [0.022, 0.22, 2.1, 16], "900 K": [0.019, 0.19, 1.9, 15]}, "conductivity_over_relaxation_time_by_axis_1e18_per_ohm_m_s": {"a": {"300 K": [0.031, 0.31, 3.1, 22], "600 K": [0.029, 0.29, 2.8, 20], "900 K": [0.025, 0.25, 2.4, 17]}, "b": {"300 K": [0.025, 0.25, 2.4, 18], "600 K": [0.023, 0.23, 2.2, 17], "900 K": [0.02, 0.2, 1.9, 15]}, "c": {"300 K": [0.015, 0.15, 1.5, 13], "600 K": [0.014, 0.14, 1.4, 12], "900 K": [0.013, 0.13, 1.3, 11]}}, "undoped_seebeck_coefficient_microvolt_per_K": {"900 K": -556}, "undoped_seebeck_coefficient_with_scattering_by_density_of_states_microvolt_per_K": {"900 K": -807}, "undoped_seebeck_coefficient_by_axis_microvolt_per_K": {"a": {"900 K": -955}, "b": {"900 K": -804}, "c": {"900 K": 67}}, "undoped_conductivity_over_relaxation_time_1e18_per_ohm_m_s": {"900 K": 7.9e-05}, "undoped_conductivity_over_relaxation_time_by_axis_1e18_per_ohm_m_s": {"a": {"900 K": 8.3e-05}, "b": {"900 K": 7.2e-05}, "c": {"900 K": 8.2e-05}}, "undoped_carriers_of_each_sign_per_cm3": {"900 K": 3100000000000000.0}, "fermi_level_above_the_conduction_band_bottom_eV": {"300 K": [-0.09, -0.03, 0.06, 0.27], "600 K": [-0.23, -0.11, 0.02, 0.25], "900 K": [-0.41, -0.23, -0.04, 0.22]}, "conductivity_mass_in_electron_masses": {"300 K": [1.2, 1.2, 1.2, 1.6], "600 K": [1.3, 1.3, 1.3, 1.7], "900 K": [1.5, 1.5, 1.5, 1.9]}, "seebeck_mass_in_electron_masses": {"300 K": [1.1, 1.1, 1.2, 1.3], "600 K": [1.2, 1.2, 1.2, 1.3], "900 K": [1.2, 1.2, 1.2, 1.2]}, "highest_power_factor_over_relaxation_time_1e10_W_per_m_K2_s": {"300 K": 4.3, "600 K": 11, "900 K": 17}, "doping_at_that_power_factor_per_cm3": {"300 K": 1e+20, "600 K": 3e+20, "900 K": 4e+20}, "seebeck_coefficient_at_that_power_factor_microvolt_per_K": {"300 K": -135, "600 K": -144, "900 K": -162}, "gap_of_these_bands_eV": 1.8}, "structure": {"cell": {"a": 8.876, "b": 11.233, "c": 5.795}, "sites": [["Y", "4a", 0, 0.0999, 0], ["Y", "8b", 0.1956, 0.3942, 0.0501], ["Bi", "4a", 0, 0.3213, 0.5672], ["O", "4a", 0, 0.2788, 0.165], ["O", "4a", 0, 0.4783, 0.8132], ["O", "8b", 0.1629, 0.0196, 0.2705], ["O", "8b", 0.1678, 0.2321, 0.7713]], "relaxed_in": "r²SCAN", "starting_structure": "a calculated one from the Alexandria database"}, "ground_state": {"method": "r²SCAN", "program": "dft", "energy_above_hull_meV_per_atom": 96, "magnetic_order": "none"}, "notes_on_the_results": {"notes": ["The bands have a gap of 1.80 eV, against a gap of 2.14 eV without spin–orbit coupling.", "Within 0.3 eV of their bottom, the conduction bands have minima at a point near k = (0.08, 0.02, 0) (one valley, in one spin–orbit branch) and at Γ (one valley, in one spin–orbit branch, 0.02 eV higher). Here k is in the reciprocal axes of the conventional cell. Valleys with a barrier of under 15 meV between them count as one. Where the coupling parts the spins, a valley that is named for a point may lie beside it.", "The undoped values hang on the gap, and the coefficient above all on the assumption that electrons and holes have the same relaxation time. At 900 K they hold only for a perfect crystal, since a real one's defects can outnumber so few carriers. At 900 K the coefficient can be tens of μV/K off, since the sums count no state over 18 kT from the Fermi level. At 300 and 600 K the gap is too wide for the sums to give them.", "The remaining notes are on the crystal's structure and ground state.", "Without spin–orbit coupling, a wide gap in r²SCAN of an oxide of Bi is typically within about 10% of the measured edge of absorption."]}, "run_times": {"this_property": ["r²SCAN+SOC single point with band energies, 3 runs (20 atoms, 36 k-points): from 26 s (bands at 62 k-points) to 64 s (bands at 36 k-points) on 16 vCPUs, summing to 2.1 min.", "BoltzTraP2, band interpolation and Boltzmann transport (20 atoms, 10 bands, 81 irreducible k-points): 5 s on 4 vCPUs (AMD EPYC).", "BoltzTraP2, band interpolation and search for valleys (20 atoms, 10 bands, 81 irreducible k-points): 2 s on 4 vCPUs (AMD EPYC).", "Together these used 34 vCPU-minutes."]}}